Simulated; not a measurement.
{"formula": "Ca5Pt4Au", "space_group": "P4/mmm", "property": "surface energy and work function", "of": {"face": "(1 1 0)", "termination": "Ca5Pt4Au, with Ca5Pt4Au at 2.47 Å beneath it as cut"}, "method": {"name": "r²SCAN on a slab", "program": "dft", "known_error": "In our r²SCAN tests, work functions were 0.2 eV too low on average and up to 0.7 (37 faces of 16 crystals), and five elements' mean surface energies within 21% of measurement; compounds' are untested."}, "notes": ["The surface stress is rough: in our test on one face of a metal, it went from 0.8 to 1.9 N/m with the mesh and the thickness.", "The slab is bare and stoichiometric. A learned potential (PET-OMat) chose its cut and starting positions, from which r²SCAN relaxed it. A reconstruction may have been missed, and no other thickness was tried.", "The values leave out spin–orbit coupling."], "values": {"surface_energy_J_per_m2": 0.84, "work_function_eV": 3.11, "tensile_surface_stress_averaged_over_directions_N_per_m": 1.1, "outer_atoms_move_out_from_slab_middle_A": {"Ca": 0.04, "Pt": -0.19, "Au": -0.24}}, "structure": {"cell": {"a": 3.497, "c": 17.476}, "sites": [["Ca", "1a", 0, 0, 0], ["Ca", "2g", 0, 0, 0.1946], ["Ca", "2g", 0, 0, 0.3897], ["Pt", "2h", 0.5, 0.5, 0.0979], ["Pt", "2h", 0.5, 0.5, 0.2944], ["Au", "1d", 0.5, 0.5, 0.5]], "relaxed_in": "r²SCAN", "starting_structure": "a calculated one from the Alexandria database", "slab": {"atoms": 50, "thickness_A": 12.4, "surface_cell": {"a": 4.95, "b": 17.48, "gamma": 90.0}}}, "ground_state": {"method": "r²SCAN", "program": "dft", "energy_above_hull_meV_per_atom": 34, "magnetic_order": "none"}, "notes_on_the_results": {"notes": ["The cut breaks 18.5 Ca–Pt (2.98 to 3.03 Å), 11.6 Ca–Ca (3.50 Å), 9.3 Pt–Pt (3.50 Å), 4.6 Ca–Au (3.14 Å) and 2.3 Au–Au (3.50 Å) bonds per nm², for the two new faces together."]}, "run_times": {"this_property": ["The learned potential PET-OMat, first guess at the structure, which DFT may not use (10 atoms): 9 s on 4 vCPUs (Intel Xeon).", "The learned potential PET-OMat, screening and relaxations of candidate slabs, 4 runs (at most 112 atoms): from 27 s (1 face) to 4.9 min (15 faces) on 16 vCPUs, summing to 6.6 min.", "r²SCAN relaxation in a fixed cell, 5 runs (cell with vacuum): from 21 s (10 atoms, 121 k-points, 4 steps) to 2.4 min (30 atoms, 33 k-points, 5 steps) on 16 vCPUs (Intel Xeon), summing to 6.4 min.", "r²SCAN single point, 8 runs: from 16 s (10 atoms, 1,024 k-points) to 4.2 min (30 atoms, 64 k-points, cell with vacuum) on 16 vCPUs (Intel Xeon), summing to 12 min.", "r²SCAN single point (10 atoms, 256 k-points, cell with vacuum): 87 s on 4 vCPUs (Intel Xeon).", "Together these used 6.9 vCPU-hours.", "These runs were for 5 cuts of its faces together."]}}